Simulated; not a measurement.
{"material": "amorphous Si₈₅Ge₁₅ oxide", "family": "silicate glasses and oxynitrides", "design": {"base": "Si", "second": "Ge", "second_percent": 15, "third": null, "third_percent": 0, "fourth": null, "fourth_percent": 0, "nitrogen": 0}, "nominal_atomic_percent": {"Ge": 5.0, "O": 66.67, "Si": 28.33}, "method": "One cell of this glass, which learned potentials quenched from the melt and DFT then relaxed. One cell's values scatter about the glass's. Springs kept the hot anions from pairing. So fast a quench leaves more disorder than a real glass has, and the composition may really crystallise or unmix. VASP then calculated the cells in r²SCAN+rVV10 at one k-point, without spin. A cell counts as relaxed if no force is over 0.15 eV/Å. A learned potential proposes how the ions follow a strain or a field, and directions in which it slides are pinned. That can leave one cell's modulus a fifth too high. The moduli are Voigt's averages, an upper bound. Neighbours are counted within 1.32 times the cation's usual distance to its three nearest anions, and their means are over the cations. The mean bond length averages each kind of bond's median. The formation energy is from the elements' crystals and molecules, whose runs had their own cutoff and k-meshes, with no correction. The electrons' responses are plain r²SCAN's. The spectrum is of independent electrons on a finer mesh, with the empty bands raised by HSE06's shift. Tauc's line is fitted where α is 30,000 to 100,000 per cm, and no gap is given where it ends well below the cells' lowest transitions. The index is at 633 nm, from ε∞ in a finite field, with that spectrum's dispersion.", "check_against_measurements": {"summary": "Against measurements on dense films and bulk glasses of oxides and oxynitrides, this method's mean error, and its root-mean-square error in a change, were: density 1% low and 5% (45 cases); Young's modulus 18% low and 21% (29 cases); index 1% high and 3% (34 cases); dielectric constant κ 3% low and 37% (76 cases); Tauc gap 13% low and 23% (31 cases, and 1 with no value). Over amorphous materials of all sorts, they were 1% high and 2% for 50 bond lengths, and 1% high and 13% for 53 coordination numbers. No formation energy or thermal conductivity was compared.", "properties": {"density": {"bar": "met", "least_change_taken_as_resolved": "12%"}, "Young's modulus": {"bar": "missed, with an error in a change of 21% (23% among films), against a bar of 11% and 64% for predicting no change", "least_change_taken_as_resolved": "26%"}, "refractive index": {"bar": "missed, with an error in a change of 4.1% among films, against a bar of 3.5% and 19% for predicting no change", "least_change_taken_as_resolved": "7%"}, "dielectric constant κ": {"bar": "missed, with an error in a change of 37% (45% among films), against a bar of 15% and 90% for predicting no change", "least_change_taken_as_resolved": "57%"}, "Tauc gap": {"bar": "missed, with an error in a change of 23%, against a bar of 9% and 39% for predicting no change", "least_change_taken_as_resolved": "26%"}, "mean bond length": {"bar": "missed, with an error in a change of 2.7% among films, against a bar of 2% and 22% for predicting no change", "least_change_taken_as_resolved": "4%"}, "mean coordination number": {"bar": "missed, with an error in a change of 13% (15% among films), against a bar of 10% and 69% for predicting no change", "least_change_taken_as_resolved": "17%"}}}, "atoms_in_the_cell": {"Ge": 5, "O": 66, "Si": 28}, "density_g_per_cm3": 2.475, "youngs_modulus_gpa": 58.208, "mean_coordination": 4.03, "mean_bond_length_angstrom": 1.642, "formation_energy_ev_per_atom": -2.789, "static_dielectric_constant": 4.165, "refractive_index": 1.492, "bulk_modulus_gpa": 35.799, "shear_modulus_gpa": 23.681, "electronic_dielectric_constant": 2.2, "hse06_gap_between_levels_at_gamma_ev": 6.368, "failures": [], "structure_from_the_learned_potential": {"cubic_cell_side_angstrom": 11.44, "positions_angstrom": {"Ge": [[6.156, 9.559, 1.164], [7.524, 7.285, 7.503], [2.394, 7.623, 2.791], [6.799, 7.147, 10.597], [5.51, 4.392, 11.415]], "O": [[7.674, 5.899, 9.586], [6.108, 11.148, 0.415], [2.607, 6.461, 4.082], [9.84, 5.663, 2.188], [0.667, 1.241, 0.328], [8.896, 1.738, 3.986], [11.016, 5.862, 4.544], [2.937, 11.261, 7.774], [8.433, 5.615, 4.466], [8.337, 7.681, 11.337], [2.793, 9.136, 3.605], [8.355, 10.36, 10.878], [9.774, 4.692, 6.525], [0.88, 7.813, 1.86], [2.153, 2.534, 10.121], [7.428, 9.266, 2.334], [6.434, 10.536, 9.122], [11.363, 0.865, 4.224], [4.928, 5.152, 3.937], [4.727, 7.273, 5.478], [0.595, 5.485, 0.653], [4.622, 3.553, 10.167], [9.839, 9.27, 1.327], [4.672, 9.327, 1.998], [10.82, 3.325, 1.437], [10.536, 10.171, 7.872], [9.24, 0.886, 8.613], [10.362, 8.94, 10.189], [5.333, 9.597, 4.544], [1.62, 9.364, 8.927], [3.443, 5.182, 6.205], [5.974, 8.624, 11.153], [4.115, 0.082, 3.427], [4.369, 0.955, 5.899], [9.676, 4.936, 11.098], [5.061, 9.369, 7.123], [0.104, 3.284, 5.211], [7.101, 8.232, 6.082], [8.919, 8.075, 8.093], [2.981, 6.772, 1.311], [7.37, 5.66, 6.931], [9.713, 1.908, 10.984], [4.359, 2.631, 3.757], [6.291, 7.831, 8.795], [7.22, 4.006, 11.394], [4.093, 9.479, 9.478], [10.107, 0.821, 1.889], [0.387, 0.75, 9.151], [11.418, 7.594, 8.299], [6.428, 1.177, 4.454], [9.406, 10.519, 3.646], [2.525, 11.385, 10.386], [10.888, 1.114, 6.721], [9.412, 7.879, 3.554], [6.818, 3.389, 3.168], [2.469, 7.007, 7.976], [7.278, 1.299, 10.198], [4.829, 3.976, 1.517], [5.501, 6.125, 11.219], [2.686, 4.599, 8.678], [7.631, 3.355, 5.628], [1.892, 1.568, 6.037], [8.559, 3.421, 9.22], [0.9, 5.224, 6.795], [3.671, 2.31, 7.986], [1.551, 7.299, 10.519]], "Si": [[1.474, 6.839, 0.622], [8.306, 4.592, 10.319], [4.805, 1.203, 4.378], [5.242, 3.814, 3.068], [7.472, 2.409, 4.304], [8.29, 4.815, 5.881], [5.472, 9.331, 8.681], [9.943, 0.606, 3.472], [0.358, 1.717, 5.541], [10.583, 4.865, 0.997], [2.813, 10.404, 9.136], [1.413, 1.124, 10.358], [4.211, 9.916, 3.421], [3.318, 3.244, 9.261], [10.303, 8.73, 8.58], [9.691, 6.284, 3.669], [1.444, 7.769, 8.973], [9.023, 9.226, 2.733], [8.705, 1.893, 9.736], [2.375, 5.492, 7.384], [11.205, 4.773, 5.756], [5.553, 8.611, 5.781], [10.69, 1.843, 0.809], [7.013, 11.186, 10.501], [3.18, 1.179, 6.941], [10.662, 0.333, 8.101], [9.21, 9.047, 11.302], [3.938, 5.997, 4.896]]}}, "structure_relaxed_by_dft": {"cubic_cell_side_angstrom": 11.395, "positions_angstrom": {"Ge": [[6.106, 9.575, 1.172], [7.494, 7.202, 7.529], [2.374, 7.555, 2.813], [6.762, 7.162, 10.56], [5.502, 4.381, 11.366]], "O": [[7.666, 5.935, 9.507], [6.069, 11.171, 0.427], [2.594, 6.366, 4.081], [9.789, 5.633, 2.163], [0.607, 1.171, 0.323], [8.911, 1.733, 4.018], [10.967, 5.848, 4.524], [2.926, 11.197, 7.719], [8.391, 5.549, 4.449], [8.304, 7.684, 11.297], [2.779, 9.052, 3.652], [8.319, 10.371, 10.854], [9.742, 4.631, 6.493], [0.861, 7.748, 1.877], [2.102, 2.541, 10.129], [7.39, 9.27, 2.33], [6.396, 10.522, 9.094], [11.372, 0.856, 4.142], [4.962, 5.129, 3.954], [4.682, 7.244, 5.481], [0.615, 5.432, 0.656], [4.595, 3.523, 10.148], [9.812, 9.251, 1.34], [4.613, 9.333, 1.99], [10.753, 3.292, 1.421], [10.502, 10.137, 7.8], [9.198, 0.901, 8.53], [10.332, 8.959, 10.148], [5.348, 9.53, 4.508], [1.583, 9.331, 8.898], [3.458, 5.122, 6.215], [5.931, 8.628, 11.127], [4.039, 0.071, 3.492], [4.432, 0.99, 5.928], [9.665, 4.939, 11.015], [5.073, 9.353, 7.082], [0.142, 3.275, 5.149], [7.088, 8.126, 6.075], [8.853, 8.087, 8.084], [2.987, 6.741, 1.318], [7.328, 5.581, 6.923], [9.649, 1.924, 10.901], [4.372, 2.622, 3.761], [6.249, 7.812, 8.783], [7.217, 4.021, 11.31], [4.06, 9.425, 9.431], [9.977, 0.807, 1.863], [0.385, 0.762, 9.082], [11.351, 7.549, 8.27], [6.428, 1.116, 4.38], [9.385, 10.468, 3.672], [2.517, 11.349, 10.337], [10.874, 1.115, 6.643], [9.338, 7.834, 3.543], [6.833, 3.354, 3.143], [2.465, 6.993, 7.934], [7.226, 1.343, 10.113], [4.841, 3.981, 1.524], [5.474, 6.111, 11.15], [2.648, 4.596, 8.686], [7.57, 3.299, 5.624], [1.93, 1.544, 5.96], [8.533, 3.447, 9.118], [0.903, 5.197, 6.768], [3.606, 2.297, 7.991], [1.54, 7.263, 10.482]], "Si": [[1.478, 6.796, 0.628], [8.297, 4.612, 10.228], [4.803, 1.19, 4.383], [5.26, 3.799, 3.069], [7.462, 2.364, 4.287], [8.248, 4.751, 5.867], [5.447, 9.311, 8.645], [9.918, 0.592, 3.454], [0.399, 1.707, 5.464], [10.543, 4.836, 0.977], [2.788, 10.359, 9.091], [1.383, 1.112, 10.32], [4.173, 9.864, 3.442], [3.274, 3.236, 9.264], [10.258, 8.712, 8.542], [9.634, 6.244, 3.648], [1.426, 7.732, 8.936], [8.981, 9.196, 2.737], [8.656, 1.918, 9.642], [2.373, 5.467, 7.369], [11.171, 4.748, 5.722], [5.56, 8.556, 5.759], [10.598, 1.815, 0.788], [6.973, 11.191, 10.464], [3.188, 1.173, 6.914], [10.622, 0.343, 8.024], [9.179, 9.053, 11.265], [3.938, 5.945, 4.902]]}}, "run_times": ["melt and quench on the learned potential PET-MAD-S 1.6 (with VASP's single points, to correct its pressure), 6 runs (99 atoms): 6,805 to 8,438 s each on 4 vCPUs (AMD EPYC).", "r²SCAN+rVV10 relaxation in VASP, 6 runs (99 atoms): 420 to 980 s each on 16 vCPUs (AMD EPYC).", "r²SCAN response to a field in VASP, 4 runs (99 atoms): 1,297 to 1,953 s each on 16 vCPUs (AMD EPYC).", "r²SCAN+rVV10 force constants in VASP, 4 runs (99 atoms): 643 to 1,640 s each on 16 vCPUs (AMD EPYC).", "r²SCAN+rVV10 elastic constants in VASP, 6 runs (99 atoms): 1,588 to 2,943 s each on 16 vCPUs (AMD EPYC).", "HSE06 levels in VASP, 4 runs (99 atoms): 151 to 218 s each on 16 vCPUs (AMD EPYC).", "r²SCAN optical spectrum in VASP, 4 runs (99 atoms): 483 to 1,256 s each on 16 vCPUs (AMD EPYC, Intel Xeon).", "r²SCAN response to a field in VASP (again, by damped steps, as the Born charges had missed their sum rule), 3 runs (99 atoms): 1,747 to 2,815 s each on 16 vCPUs (AMD EPYC, Intel Xeon)."]}